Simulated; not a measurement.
{"formula": "Sc4NiZn", "space_group": "F-43m", "property": "plasma frequency and Fermi velocity", "method": {"name": "r²SCAN", "program": "The DFT code and BoltzTraP2 26.3.1", "known_error": "In our tests on 28 metals, its plasma frequencies missed the measured ones by 13% in the median and were mostly too high, most of all in the magnets Fe and FeSn, at 1.7 and 2.6 times the measured."}, "notes": ["BoltzTraP2 interpolated the bands from 286 irreducible k-points. The sums over the Fermi surface are at 300 K, without spin–orbit coupling. The plasma frequency is Drude's, unscreened. All electrons are taken to have one mean free path λ, which isn't calculated. Correlations that make electrons heavier are left out.", "These are the figures of the magnetic order that is given, and can change much with that order."], "caution": "The crystal's structure or ground state is in some doubt; see the notes after the results.", "structure": {"cell": {"a": 12.361}, "sites": [["Sc", "16e", 0.1048, 0.1048, 0.1048], ["Sc", "24f", 0.3137, 0, 0], ["Sc", "24g", 0.5604, 0.25, 0.25], ["Ni", "16e", 0.8949, 0.8949, 0.8949], ["Zn", "16e", 0.3289, 0.3289, 0.3289]], "relaxed_in": "r²SCAN", "starting_structure": "a calculated one from the Alexandria database"}, "values": {"plasma_frequency_eV": 1.31, "rms_fermi_velocity_1e5_m_per_s": 1.1, "resistivity_times_mean_free_path_1e-16_ohm_m2": 35.6, "spin_polarisation_of_current_percent": -16}, "ground_state": {"method": "r²SCAN", "program": "dft", "energy_above_hull_meV_per_atom": 7, "magnetic_order": "ferromagnetic", "kind_of_order_is_decided_in_this_method": false}, "notes_on_the_results": {"notes": ["The mean plasma frequency is 0.85 eV for the majority spin and 0.99 eV for the minority spin, which add in squares. In these sums the two spins have 0.60 and 0.45 states per eV and atom, with root-mean-square velocities of 0.95 and 1.28 × 10⁵ m/s. With one relaxation time, the current's spin polarisation is 16%, in favour of the minority spin.", "The remaining notes are on the crystal's structure and ground state.", "The magnetic order is undecided, since the lowest states are too close to rank with confidence. DFT often gives a metal weak moments that the real one lacks, so this one's may not be real."]}, "run_times": {"this_property": ["r²SCAN single point with band energies, 9 runs (24 atoms, 6×6×6 k-mesh, spin-polarised): from 35 s (bands at 22 k-points) to 7.7 min (bands at 320 k-points) on 16 vCPUs, summing to 32 min.", "BoltzTraP2, band interpolation and Boltzmann transport, 5 runs (24 atoms, 27 bands): from 4 s (22 irreducible k-points) to 11 s (286 irreducible k-points) on 4 vCPUs (Intel Xeon), summing to 31 s.", "Together these used 8.6 vCPU-hours."]}}